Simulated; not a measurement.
{"material": "amorphous SiO₂/largely crystalline HfO₂ with an oxide layer of Yb", "family": "dipole layers between amorphous silica and largely crystalline hafnia", "design": {"dopant": "Yb", "codopant": null, "share": 50}, "added_cations_1e14_per_cm2": {"Yb": 7.26}, "method": "Learned potentials made this structure. NEP89 quenched the two films, and PET-MAD relaxed them, and then, with every mass set to 25 u, melted the middle of the stack at 5000 K, held it at 3200 K for 4.5 ps, cooled it to 1400 K in 9 ps and then to 100 K, and relaxed it. r²SCAN in VASP at 420 eV (PAW, Γ point, dipole correction) then relaxed it for up to 12 steps, towards 0.12 eV/Å. Atoms tagged 0 stayed where the potentials put them, and those tagged 2 moved as one body. A threshold shift is the vacuum step of a blank, which is the same stack with a layer of HfO₂, less this stack's. The learned potential is poor for open 4f shells, so it melted Lu in place of Yb, and only the DFT relaxation tells the two apart. There Yb is trivalent, with its 4f electrons held in the core, so their levels are left out of the gap. Our DFT code has no PAW file of Eu, Gd or Yb with 4f in the core, so VASP calculated these cells. The undoped ones are our DFT code's.", "check_against_measurements": "This method missed its check: for six elements, differences between mean shifts were 0.32 V off, where 0.25 was allowed and predicting no change gives 0.44. That supports a large change's direction, and not its size. The other quantities are unchecked. No measured shift was compared for Yb.", "limits": "There is no silicon channel, gate metal or fixed charge, and the layer was put at the interface by hand. The potentials have no explicit long-range electrostatics. PET-MAD's energies favour large dipoles more than r²SCAN's do, so it probably exaggerates differences between layers. The slab's free faces can set its gap. The melt's height is fixed by an assumed volume for each oxide, which the added thickness mostly repeats.", "note": "This is one small glass. Its step scatters from glass to glass by 0.6 to 1.2 V, depending on the layer, so only the mean of many is a prediction. A state's shares are of its weight inside VASP's PAW spheres, and another division would give other shares.", "zero_of_the_shifts": "The blank only adds HfO₂ to HfO₂, which should shift nothing, yet its vacuum step lies 0.26 ± 0.05 V from that of the stack with no layer, for an unknown cause. So the zero of these shifts is unsure by about that much, and those from the blank were mostly more negative than the measured ones.", "threshold_shift_of_all_cells_V": {"mean": -0.272, "standard_error": 0.088, "cells": 127, "mean_from_the_stack_with_no_layer": -0.004}, "r2SCAN": {"vacuum_step_hafnia_less_silica_eV": -1.643, "slab_gap_eV": 4.37, "highest_filled_state_shares": {"O": 0.9, "Si": 0.0, "Hf": 0.03, "Yb": 0.07}, "lowest_empty_state_shares": {"O": 0.14, "Si": 0.0, "Hf": 0.85, "Yb": 0.0}, "threshold_shift_V": 0.498, "largest_force_left_eV_per_angstrom": 0.116, "dopants": {"Yb": {"effective_coordination_number": 5.43, "oxygen_bond_angstrom": 2.195, "share_of_its_oxygens_on_Si": 0.39, "share_of_its_oxygens_on_Hf": 0.61}}, "Si_O_Si_bridges": 43, "oxygens_on_one_Si": 10, "O_O_bonds": 0}, "structure_from_the_learned_potentials": {"cell_angstrom": [10.5, 10.5, 29.0], "elements": "O O O O O O O O O Si O O Si Si O Si Si Si O O O O O O O Si O O O O O Si O O O O O O O O O O Si Si Si O Si O O O Si O O O Si Si O O Si Si Si O Si O Si Si O O Si O Si Si O Hf O O Hf Hf Hf O O Hf Hf O O O O Hf O O O O Hf Hf Hf Hf Hf O O O O Hf Hf O O O Hf O Hf O O O Hf Hf O O Hf O O Hf O Hf O O O Hf Hf O O O O O O Hf O O O O O O O O O O O Yb Yb O Yb O Yb O Yb O O O O Yb O O Yb O Yb O", "tags": "01101110110101000101001000100111001000011100110111111101000100000100111121112212122111121122111111222112222212221121222222121221111122122212111111111111111111111111", "positions_angstrom": [[2.528, 2.356, 7.801], [2.364, 8.022, 11.188], [9.53, 0.608, 10.382], [9.384, 2.866, 5.528], [3.013, 3.002, 12.114], [0.819, 4.519, 11.586], [9.264, 9.776, 13.166], [5.701, 1.542, 8.186], [4.96, 1.88, 10.742], [2.406, 8.564, 9.626], [9.777, 0.232, 5.797], [8.836, 4.807, 12.525], [1.121, 2.605, 8.575], [3.322, 0.166, 14.191], [4.651, 5.591, 5.258], [5.046, 5.304, 8.412], [5.757, 1.38, 6.573], [10.194, 9.84, 9.679], [10.267, 6.33, 7.613], [7.757, 1.523, 12.162], [6.161, 8.542, 7.915], [0.676, 4.146, 8.418], [6.252, 9.095, 13.213], [8.3, 8.687, 6.246], [2.06, 7.514, 8.399], [2.782, 2.344, 6.182], [2.193, 9.744, 13.284], [6.246, 7.569, 5.472], [6.214, 5.723, 7.38], [9.897, 8.625, 10.708], [1.329, 9.797, 9.506], [9.715, 4.559, 11.199], [2.756, 3.814, 5.494], [6.211, 10.37, 6.099], [7.414, 2.226, 9.711], [10.495, 1.789, 7.733], [9.468, 9.701, 8.252], [2.093, 6.323, 6.089], [4.251, 1.66, 5.96], [3.947, 9.028, 9.368], [1.428, 2.302, 10.143], [6.281, 8.444, 10.578], [6.706, 8.83, 6.418], [8.045, 3.649, 6.114], [2.014, 8.117, 12.787], [5.527, 3.267, 12.959], [3.29, 5.213, 6.077], [5.811, 6.664, 12.596], [0.616, 2.265, 12.831], [4.873, 6.616, 9.34], [4.48, 2.313, 12.243], [5.488, 4.017, 9.293], [8.204, 7.567, 12.288], [0.406, 7.794, 12.964], [1.117, 7.121, 7.127], [8.505, 1.79, 10.799], [1.428, 1.684, 5.533], [7.371, 4.934, 5.286], [9.78, 4.975, 8.38], [1.463, 2.983, 11.642], [6.162, 5.963, 5.775], [6.855, 2.518, 6.138], [9.676, 9.382, 6.681], [8.59, 4.231, 7.554], [10.389, 1.69, 6.101], [5.342, 8.18, 9.274], [3.717, 4.89, 7.607], [0.492, 8.458, 6.436], [6.619, 7.962, 12.096], [9.356, 5.446, 9.885], [5.843, 2.438, 9.506], [9.558, 8.442, 12.278], [3.534, 9.104, 23.742], [1.7, 6.741, 19.398], [3.56, 7.858, 19.195], [1.196, 4.631, 14.932], [1.785, 2.703, 23.312], [1.786, 7.952, 23.309], [8.913, 1.43, 19.666], [7.037, 6.663, 23.678], [3.482, 4.459, 16.454], [3.534, 5.288, 22.211], [5.285, 7.951, 23.31], [3.944, 7.428, 16.468], [5.546, 5.551, 17.996], [8.477, 2.696, 18.194], [7.072, 5.656, 20.186], [0.038, 0.038, 22.211], [3.537, 5.366, 19.959], [8.992, 8.091, 17.781], [0.033, 3.854, 23.735], [5.284, 9.418, 21.922], [1.75, 1.336, 19.546], [5.281, 0.984, 19.5], [5.41, 6.755, 19.633], [0.068, 9.322, 18.052], [3.982, 4.163, 18.333], [5.274, 2.732, 18.719], [0.036, 6.664, 23.678], [3.536, 1.414, 23.684], [1.786, 4.167, 21.92], [6.995, 5.82, 16.489], [10.141, 4.17, 18.336], [8.787, 9.422, 21.918], [1.787, 1.441, 21.73], [8.788, 6.693, 21.724], [8.785, 2.701, 23.305], [0.036, 9.106, 23.736], [8.974, 1.44, 16.52], [7.032, 3.852, 23.731], [5.282, 1.439, 21.724], [7.036, 1.412, 23.675], [8.721, 6.885, 19.49], [3.419, 9.033, 17.48], [5.285, 6.69, 21.726], [0.06, 0.153, 19.994], [5.283, 2.702, 23.305], [8.784, 4.171, 21.917], [8.791, 1.442, 21.722], [0.034, 5.287, 22.21], [1.788, 6.689, 21.726], [7.035, 0.036, 22.209], [2.519, 2.684, 18.272], [3.535, 3.855, 23.738], [4.004, 9.728, 15.303], [7.034, 5.288, 22.21], [3.535, 0.037, 22.215], [10.421, 5.471, 20.024], [8.112, 4.744, 15.17], [0.147, 7.981, 19.672], [10.462, 3.022, 16.62], [3.486, 0.442, 20.15], [1.788, 9.416, 21.918], [8.786, 7.954, 23.306], [5.129, 10.08, 18.045], [3.535, 6.662, 23.682], [0.035, 1.413, 23.682], [5.283, 4.169, 21.915], [6.873, 8.019, 19.247], [7.036, 9.104, 23.735], [10.381, 10.499, 16.152], [0.112, 2.684, 19.655], [7.324, 0.424, 15.94], [5.646, 5.613, 15.058], [2.86, 7.268, 13.858], [7.176, 9.29, 17.44], [2.029, 2.995, 16.057], [7.102, 0.458, 20.089], [5.021, 7.664, 14.604], [9.491, 3.053, 10.721], [2.247, 6.209, 15.925], [6.796, 7.735, 16.051], [6.713, 4.881, 13.383], [8.646, 5.492, 17.972], [1.403, 5.329, 17.934], [9.137, 1.827, 14.545], [1.909, 10.422, 18.076], [0.322, 0.511, 14.045], [1.528, 7.926, 17.41], [4.354, 0.925, 13.176], [9.865, 3.881, 14.243], [8.857, 0.119, 18.149], [7.401, 0.336, 13.773], [2.317, 1.238, 14.88]]}, "structure_after_r2SCAN": {"cell_angstrom": [10.5, 10.5, 29.0], "elements": "O O O O O O O O O Si O O Si Si O Si Si Si O O O O O O O Si O O O O O Si O O O O O O O O O O Si Si Si O Si O O O Si O O O Si Si O O Si Si Si O Si O Si Si O O Si O Si Si O Hf O O Hf Hf Hf O O Hf Hf O O O O Hf O O O O Hf Hf Hf Hf Hf O O O O Hf Hf O O O Hf O Hf O O O Hf Hf O O Hf O O Hf O Hf O O O Hf Hf O O O O O O Hf O O O O O O O O O O O Yb Yb O Yb O Yb O Yb O O O O Yb O O Yb O Yb O", "tags": "01101110110101000101001000100111001000011100110111111101000100000100111121112212122111121122111111222112222212221121222222121221111122122212111111111111111111111111", "positions_angstrom": [[2.528, 2.356, 7.801], [2.356, 7.968, 11.121], [9.568, 0.617, 10.359], [9.384, 2.866, 5.528], [3.058, 3.007, 12.09], [0.863, 4.536, 11.527], [9.237, 9.738, 13.069], [5.701, 1.542, 8.186], [4.998, 1.866, 10.71], [2.418, 8.574, 9.593], [9.777, 0.232, 5.797], [8.866, 4.776, 12.474], [1.121, 2.605, 8.575], [3.307, 0.088, 14.074], [4.651, 5.591, 5.258], [5.046, 5.304, 8.412], [5.757, 1.38, 6.573], [10.22, 9.843, 9.659], [10.267, 6.33, 7.613], [7.768, 1.549, 12.072], [6.161, 8.542, 7.915], [0.676, 4.146, 8.418], [6.281, 9.034, 13.138], [8.3, 8.687, 6.246], [2.06, 7.514, 8.399], [2.782, 2.344, 6.182], [2.172, 9.684, 13.176], [6.246, 7.569, 5.472], [6.214, 5.723, 7.38], [9.924, 8.611, 10.661], [1.352, 9.818, 9.483], [9.755, 4.565, 11.154], [2.756, 3.814, 5.494], [6.211, 10.37, 6.099], [7.454, 2.264, 9.643], [10.495, 1.789, 7.733], [9.468, 9.701, 8.252], [2.093, 6.323, 6.089], [4.251, 1.66, 5.96], [3.958, 9.048, 9.356], [1.466, 2.295, 10.132], [6.318, 8.441, 10.527], [6.706, 8.83, 6.418], [8.045, 3.649, 6.114], [2.004, 8.057, 12.705], [5.553, 3.136, 12.996], [3.29, 5.213, 6.077], [5.83, 6.602, 12.489], [0.645, 2.286, 12.787], [4.86, 6.62, 9.331], [4.495, 2.255, 12.205], [5.5, 4.024, 9.295], [8.226, 7.489, 12.206], [0.4, 7.742, 12.911], [1.117, 7.121, 7.127], [8.542, 1.812, 10.725], [1.428, 1.684, 5.533], [7.371, 4.934, 5.286], [9.78, 4.975, 8.38], [1.509, 3.004, 11.612], [6.162, 5.963, 5.775], [6.855, 2.518, 6.138], [9.676, 9.382, 6.681], [8.59, 4.231, 7.554], [10.389, 1.69, 6.101], [5.339, 8.18, 9.257], [3.717, 4.89, 7.607], [0.492, 8.458, 6.436], [6.649, 7.902, 12.02], [9.352, 5.467, 9.873], [5.871, 2.448, 9.484], [9.559, 8.391, 12.216], [3.571, 9.068, 23.493], [1.731, 6.693, 19.182], [3.579, 7.8, 19.014], [1.237, 4.607, 14.775], [1.822, 2.667, 23.063], [1.822, 7.916, 23.06], [8.946, 1.387, 19.445], [7.074, 6.627, 23.429], [3.519, 4.419, 16.283], [3.571, 5.252, 21.962], [5.322, 7.916, 23.061], [3.981, 7.354, 16.336], [5.586, 5.474, 17.812], [8.492, 2.668, 18.0], [7.108, 5.615, 19.959], [0.076, 0.003, 21.962], [3.578, 5.302, 19.735], [9.034, 8.057, 17.591], [0.07, 3.818, 23.486], [5.321, 9.383, 21.673], [1.787, 1.284, 19.316], [5.313, 0.913, 19.271], [5.439, 6.704, 19.404], [0.102, 9.279, 17.852], [4.045, 4.096, 18.128], [5.311, 2.638, 18.463], [0.073, 6.628, 23.429], [3.573, 1.378, 23.435], [1.823, 4.132, 21.671], [7.025, 5.762, 16.333], [10.168, 4.13, 18.127], [8.824, 9.387, 21.669], [1.824, 1.405, 21.481], [8.825, 6.658, 21.475], [8.822, 2.665, 23.056], [0.073, 9.07, 23.487], [8.978, 1.407, 16.346], [7.069, 3.816, 23.482], [5.319, 1.404, 21.475], [7.073, 1.377, 23.426], [8.755, 6.84, 19.269], [3.448, 8.974, 17.294], [5.322, 6.655, 21.477], [0.098, 0.111, 19.779], [5.32, 2.666, 23.056], [8.821, 4.135, 21.668], [8.828, 1.407, 21.473], [0.072, 5.252, 21.961], [1.825, 6.654, 21.478], [7.072, 0.0, 21.96], [2.555, 2.648, 18.073], [3.572, 3.819, 23.488], [3.998, 9.648, 15.176], [7.071, 5.252, 21.961], [3.572, 0.001, 21.966], [10.446, 5.415, 19.805], [8.109, 4.646, 15.059], [0.191, 7.927, 19.456], [10.476, 2.986, 16.404], [3.519, 0.402, 19.921], [1.825, 9.38, 21.669], [8.823, 7.918, 23.057], [5.162, 9.989, 17.855], [3.572, 6.627, 23.433], [0.072, 1.377, 23.432], [5.32, 4.133, 21.666], [6.905, 7.952, 19.029], [7.073, 9.068, 23.486], [10.388, 10.462, 15.968], [0.149, 2.618, 19.398], [7.326, 0.402, 15.8], [5.676, 5.561, 14.923], [2.882, 7.218, 13.755], [7.216, 9.242, 17.252], [2.068, 2.964, 15.879], [7.137, 0.405, 19.852], [5.058, 7.593, 14.483], [9.541, 3.063, 10.651], [2.268, 6.171, 15.755], [6.83, 7.676, 15.89], [6.735, 4.799, 13.274], [8.689, 5.46, 17.77], [1.411, 5.284, 17.727], [9.13, 1.769, 14.387], [1.939, 10.371, 17.872], [0.314, 0.474, 13.902], [1.562, 7.886, 17.211], [4.345, 0.824, 13.055], [9.896, 3.828, 14.164], [8.905, 0.08, 17.949], [7.373, 0.331, 13.649], [2.316, 1.17, 14.751]]}, "run_times": ["melt and quench of 2 cells with the learned potential PET-MAD, 64 runs (164 atoms): 2,050 to 5,884 s each on 4 vCPUs (AMD EPYC, Intel Xeon).", "r²SCAN relaxation in VASP, 128 runs (164 atoms): 921 to 14,231 s each on 16 vCPUs (AMD EPYC, Intel Xeon).", "HSE06 single point in VASP, 4 runs (164 atoms): 1,206 to 1,840 s each on 16 vCPUs (AMD EPYC)."]}